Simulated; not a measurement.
{"formula": "Tm2O3", "space_group": "Ia-3", "property": "Bader charges", "method": {"name": "r²SCAN, with Bader's analysis of the density", "program": "our DFT code", "known_error": "In our tests on ten compounds of lanthanides with 4f in the core, our DFT code's charge on the lanthanide was 0.03 to 0.08 e higher than VASP's, and no other element's differed by more."}, "notes": ["A Bader charge is not an oxidation state: in a salt it's usually smaller, and in an alloy it also counts how the atoms share the space.", "Our own script averages the atoms' charges, and gives any maximum of the density on a bond between two like atoms of a non-metal or metalloid to those atoms.", "The remaining notes are on the crystal's structure and ground state.", "Tm is calculated as trivalent, with its 4f electrons held in the core, so their moment and levels are left out. Its PAW file is pslibrary's, regenerated with an added f projector that was set by agreement with VASP.", "Tm's empty 4f level may really lie below the conduction band, and narrow the gap.", "The gap in r²SCAN is usually too narrow, unless a real 4f level lies inside it."], "caution": "The crystal's structure or ground state is in some doubt; see the notes after the results.", "values": {"mean_charges_e": {"Tm": 2.17, "O": -1.45}, "mean_basin_volumes_Å3": {"Tm": 12.7, "O": 14.9}}, "structure": {"cell": {"a": 10.385}, "sites": [["Tm", "8a", 0, 0, 0], ["Tm", "24d", 0.2833, 0, 0.25], ["O", "48e", 0.0979, 0.1412, 0.6299]], "relaxed_in": "r²SCAN", "starting_structure": "a measured one from the Crystallography Open Database"}, "ground_state": {"method": "r²SCAN", "program": "our DFT code", "energy_above_hull_meV_per_atom": 0, "magnetic_order_without_4f_moments": "none"}, "notes_on_the_results": {"notes": ["The remaining notes are on the crystal's structure and ground state.", "Learned potentials relaxed some other structures of this formula and put them higher, and DFT didn't calculate them, so one may still be lower."]}, "run_times": {"this_property": ["Our DFT code, r²SCAN single point with Bader charges (40 atoms, 5×5×5 k-mesh): 14 s on 16 vCPUs (AMD EPYC)."]}}